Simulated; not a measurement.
{"formula": "Y3Ag3SnSe8", "space_group": "R-3m", "property": "electric field gradients and quadrupole couplings", "method": {"name": "r²SCAN+rVV10", "program": "dft", "known_error": "In our tests on 74 crystals, 83 quadrupole couplings of various elements lay typically 10% from the measured ones, and within 25% four times in five, though small ones can be far off."}, "notes": ["The gradients are for atoms at rest. Vzz is the tensor's principal value of largest size. A site's number counts its element's sites in the structure's order.", "Spin–orbit coupling is left out, which can move the gradients at and beside Sn. In our tests it moved some heavy elements' by next to nothing, and Bi's in Bi₂Se₃ by over half.", "The remaining notes are on the crystal's structure and ground state.", "r²SCAN+rVV10 puts Cu's and Ag's filled d levels too high, so such a compound's gap is typically 0.6 to 1.1 eV too narrow, and can close."], "caution": "Some of these results are doubtful; see the notes after them.", "values": {"sites": {"Ag": {"Vzz_1e21_V_per_m2": 0.96, "asymmetry": 0.67, "Vzz_axis": "towards a neighbouring Se"}, "Y": {"Vzz_1e21_V_per_m2": 2.66, "asymmetry": 0.46}, "Sn": {"Vzz_1e21_V_per_m2": -2.67, "asymmetry": 0.0}, "Se1": {"Vzz_1e21_V_per_m2": 0.55, "asymmetry": 0.0}, "Se2": {"Vzz_1e21_V_per_m2": 15.5, "asymmetry": 0.04}}}, "structure": {"cell": {"a": 8.157, "c": 19.502}, "sites": [["Ag", "9d", 0.5, 0, 0.5], ["Y", "9e", 0.5, 0, 0], ["Sn", "3a", 0, 0, 0], ["Se", "6c", 0, 0, 0.2526], ["Se", "18h", 0.1586, 0.8414, 0.0807]], "relaxed_in": "r²SCAN+rVV10", "starting_structure": "a calculated one from the Alexandria database"}, "ground_state": {"method": "r²SCAN+rVV10", "program": "dft", "energy_above_hull_meV_per_atom": 52, "magnetic_order": "none"}, "notes_on_the_results": {"notes": ["By Löwdin's projections, Ag's d orbitals hold 9.92 electrons, and dxy + dx²−y² − (dxz + dyz)/2 − dz² is 0.00, with z along the axis of Vzz. These counts move charge from anions to cations, so they compare only between sites with like neighbours, and to about 0.03 electron. A positive imbalance makes Vzz more positive, but uneven p orbitals, which aren't counted, often outweigh it.", "At Y, Sn, Se1 and Se2, a coarser mesh of k-points may change the gradient by up to a quarter, or by 0.04 × 10²¹ V/m² where it is small."]}, "run_times": {"this_property": ["r²SCAN+rVV10 single point with electric field gradients, 2 runs (15 atoms): 12 s (6×6×6 k-mesh) and 25 s (8×8×8 k-mesh) on 16 vCPUs (AMD EPYC).", "r²SCAN+rVV10 single point (15 atoms, 6×6×6 k-mesh): 18 s on 16 vCPUs (AMD EPYC).", "Together these used 15 vCPU-minutes."]}}